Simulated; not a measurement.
{"formula": "Cs3Ce2ThTe6", "space_group": "C2/m", "property": "band gap", "method": {"name": "HSE06, without phonons or spin–orbit coupling", "program": "dft", "known_error": "In our tests HSE06 left no gap in two magnets that are measured to have one of about 1 eV or more."}, "notes": ["The calculation keeps the crystal's symmetry, so it could miss a gap that needs orbitals or charges to order, or atoms to pair.", "The remaining notes are on the crystal's structure and ground state.", "r²SCAN leaves the 4f electron of trivalent Ce at the Fermi level, which can make an insulator a metal. A partly filled 4f shell has several states in r²SCAN, and a calculation can end in one that is up to 0.1 eV per atom above the lowest.", "r²SCAN+rVV10 can give a metal moments that are too large, or that the real one lacks, and can choose the wrong order."], "caution": "The crystal's structure or ground state is in some doubt; see the notes after the results.", "values": {"band_gap_eV": 0.0}, "structure": {"cell": {"a": 8.049, "b": 13.929, "c": 9.291, "beta": 106.77}, "sites": [["Cs", "2a", 0, 0, 0], ["Cs", "4g", 0, 0.3305, 0], ["Ce", "4h", 0, 0.1663, 0.5], ["Th", "2d", 0, 0.5, 0.5], ["Te", "4i", 0.2411, 0, 0.7], ["Te", "8j", 0.229, 0.3368, 0.6985]], "relaxed_in": "r²SCAN+rVV10", "starting_structure": "a calculated one from the Alexandria database"}, "ground_state": {"method": "r²SCAN+rVV10", "program": "dft", "energy_above_hull_meV_per_atom": 6, "band_gap_eV": 0.0, "band_gap_with_spin_orbit_eV": 0.0, "magnetic_order": "antiferromagnetic", "kind_of_order_is_decided_in_this_method": false}, "notes_on_the_results": {"notes": ["The remaining notes are on the crystal's structure and ground state.", "The magnetic order is undecided, since the lowest states are too close to rank with confidence.", "The ground state's Fermi level lies about 0.3 eV above a gap of about 0.5 eV, with 2 electrons between them for every 24 atoms."]}, "run_times": {"this_property": ["HSE06 single point with band energies, with its SCF unconverged (24 atoms, 9 k-points, bands at 9 k-points, spin-polarised): 3.9 min on 32 vCPUs (Intel Xeon).", "HSE06 single point with band energies, 2 runs (24 atoms, 9 k-points, bands at 9 k-points, spin-polarised): 28 to 39 min each on 32 vCPUs (Intel Xeon).", "PBEsol+U single point (24 atoms, 4 k-points, spin-polarised): 6.0 min on 16 vCPUs (Intel Xeon).", "PBEsol+U single point (24 atoms, 4 k-points, spin-polarised): 2.0 min on 4 vCPUs (Intel Xeon).", "PBEsol+U search for the lowest filling of the orbitals (24 atoms, 4 k-points, spin-polarised, light settings): 5.1 min on 4 vCPUs (Intel Xeon).", "Together these used 40 vCPU-hours."]}}